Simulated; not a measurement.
{"formula": "VSbO4", "space_group": "Pnna", "property": "band gap under pressure", "method": {"name": "r²SCAN, from cells of slightly less and more volume with the shape and atoms relaxed, at 0 K", "program": "dft", "known_error": "In our tests of r²SCAN on nine mostly stiff crystals without moments, the gap's dE/d ln V was on average 1.0 eV from the measured one and its dE/dP 7 meV per GPa, though a soft crystal's error per GPa can be many times that."}, "notes": ["The slopes leave out spin–orbit coupling, which can change them.", "The remaining notes are on the crystal's structure and ground state.", "The gap in r²SCAN is typically 20 to 30% too narrow, by our tests."], "caution": "Some of these results are doubtful; see the notes after them.", "values": {"gap_slope_with_pressure_meV_per_GPa": -35.6, "gap_slope_with_log_volume_eV": 2.81, "least_direct_gap_slope_with_log_volume_eV": 3.98, "hydrostatic_bulk_modulus_GPa": 78.9}, "structure": {"cell": {"a": 5.531, "b": 11.317, "c": 4.79}, "sites": [["V", "4d", 0.1555, 0.25, 0.25], ["Sb", "4c", 0.25, 0, 0.7019], ["O", "8e", 0.0789, 0.0986, 0.4105], ["O", "8e", 0.1602, 0.7021, 0.4982]], "relaxed_in": "r²SCAN", "starting_structure": "a guess, made by putting other elements into another crystal's structure, and relaxing or resizing it with learned potentials"}, "ground_state": {"method": "r²SCAN", "program": "dft", "energy_above_hull_meV_per_atom": 22, "band_gap_eV": 1.62, "band_gap_with_spin_orbit_eV": 1.61, "magnetic_order": "none"}, "notes_on_the_results": {"notes": ["With 2% less and more volume (steps of 0.02 in ln V), and the shape and atoms relaxed, the pressure changes by +1.67 and −1.48 GPa, which is a bulk modulus of 78.9 GPa. Each 1% of volume changes a by 0.36%, b by 0.18% and c by 0.46%.", "The r²SCAN gap changes by −58 meV when squeezed and by +54 meV when stretched, so dE/d ln V is 2.81 eV and dE/dP is −35.6 meV per GPa.", "The least direct gap changes by −81 meV when squeezed and by +78 meV when stretched, so its dE/d ln V is 3.98 eV and its dE/dP is −50.4 meV per GPa.", "In this method a strain lowers the structure's energy, so it is mechanically unstable, and these results are for it with its symmetry kept.", "The remaining notes are on the crystal's structure and ground state.", "The crystal lies 22 meV per atom above another structure of this formula, one from the Materials Project in space group I4_1md."]}, "run_times": {"this_property": ["r²SCAN relaxation in a fixed cell, 6 runs (24 atoms, 144 k-points): from 15 s (1 step) to 35 s (5 steps) on 16 vCPUs, summing to 2.3 min.", "r²SCAN single point with band energies (24 atoms, 32 k-points, bands at 25 k-points): 30 s on 4 vCPUs (Intel Xeon).", "r²SCAN single point with band energies, 2 runs (24 atoms, bands at 42 k-points): 8 s (36 k-points) and 9 s (32 k-points) on 16 vCPUs (AMD EPYC).", "Together these used 43 vCPU-minutes."]}}